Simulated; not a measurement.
{"formula": "PbMg2Cl6", "space_group": "P-31m", "property": "Bader charges", "method": {"name": "r²SCAN+rVV10, with Bader's analysis of the density", "program": "our DFT code", "known_error": "In our tests on over 100 crystals, our DFT code's and VASP's mean charges of an element differed by 0.01 e in the median, and by about 0.3 e at most, in perchlorates, where our DFT code's match a calculation with all the electrons."}, "notes": ["A Bader charge is not an oxidation state: in a salt it's usually smaller, and in an alloy it also counts how the atoms share the space.", "Our own script averages the atoms' charges, and gives any maximum of the density on a bond between two like atoms of a non-metal or metalloid to those atoms.", "The values leave out spin–orbit coupling.", "The remaining notes are on the crystal's structure and ground state.", "Without spin–orbit coupling, the gap in r²SCAN+rVV10 of a halide of Tl or Pb is typically about 10% too narrow.", "With spin–orbit coupling a gap in r²SCAN+rVV10 is usually too narrow, so it needn't be nearer the real one than the gap without."], "structure": {"cell": {"a": 6.466, "c": 6.155}, "sites": [["Pb", "1a", 0, 0, 0], ["Mg", "2d", "1/3", "2/3", 0.5], ["Cl", "6k", 0.3659, 0, 0.2706]], "relaxed_in": "r²SCAN+rVV10", "starting_structure": "a calculated one from the Alexandria database"}, "values": {"mean_charges_e": {"Pb": 1.39, "Mg": 1.74, "Cl": -0.81}, "mean_basin_volumes_Å3": {"Pb": 24.2, "Mg": 5.5, "Cl": 31.2}}, "ground_state": {"method": "r²SCAN+rVV10", "program": "our DFT code", "energy_above_hull_meV_per_atom": 23, "magnetic_order": "none"}, "run_times": {"this_property": ["Our DFT code, r²SCAN+rVV10 single point with Bader charges (9 atoms, 6×6×6 k-mesh): 9 s on 4 vCPUs (AMD EPYC)."]}}